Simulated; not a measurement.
{"property": "formation energy and charge levels of a defect in a 2D semiconductor or insulator", "host": "monolayer MoS₂ (2H) under 4% biaxial tension", "formula": "MoS2", "defect": "an adatom of Mo", "symbol": "Mo_ad", "series": ["Adatoms on monolayer MoS₂ under 4% biaxial tension, with what is put in changing", "Mo_ad in monolayer MoS₂, with the biaxial strain changing"], "method": "Plane-wave PAW DFT in our DFT code, on a free-standing monolayer that repeats only in its plane, with no symmetry and no vibrations. r²SCAN+rVV10 made 142 rough relaxations in a cell of 48 sites at one k-point, from different sites, remade bonds, random moves and net spins, and from the lowest neutral shapes among 120 relaxations in the learned potential PET-MAD and in another. r²SCAN+rVV10 relaxed the lowest few at each charge in the main cell of 108 sites at Γ, and HSE06, which has no dispersion here, relaxed the lowest few of those, and each charge's shape at the next. r²SCAN+rVV10 also tried HSE06's lowest. rev-vdW-DF2 relaxed only r²SCAN+rVV10's lowest, or failing that HSE06's. Each of these three functionals has its own lattice, which is strained and held. Forces were brought under 0.025 eV/Å. The charges from −2 to +2 were tried. The screened hybrid is a single point on HSE06's structure. It is r²SCAN with a share of exact exchange that follows the sheet's calculated screening, from 5% at short range to 100% at long range. Spin–orbit coupling is only in the values that name it, which are single points with any moment along the normal. Each listed charge's lowest state in the main cell was tested by our DFT code's search for lower electronic states. A charged cell is corrected to a lone defect by our own form of the dielectric-slab correction (after Komsa and others, Phys. Rev. X 4, 031044), with r²SCAN+rVV10's static polarisabilities and the far atoms' potentials.", "lab_check_and_known_error": "This kind missed its lab check for levels, sites and ionisation energies, and passed it for the type of doping. The levels were measured by tunnelling in Mo and W dichalcogenides on substrates, while these sheets are free, and are themselves uncertain by 0.1 to 0.35 eV. With spin–orbit shifts added, HSE06's one-electron levels missed 21 measured depths by 0.30 eV on average (14% of the gap, against a mark of 10%), mostly by being shallower, and ordered 87% of clearly different pairs rightly. Its charge transition levels missed 12 by 0.29 eV (15%), the screened hybrid's by 0.27 (14%), and both ordered only 55% rightly. HSE06 had the measured type of doping in 24 of 26 cases, and the site, shape or spin in 10 of 14, some of them measured on thicker crystals, and two hosts' ionisation energies missed by 3% on average. Before doubtful measurements were set aside those were 25 of 29, 10 of 15 and, for three hosts, 6%. No formation energy was checked against a measurement. In r²SCAN+rVV10, and mostly in Mo and W dichalcogenides, a cell about twice as large moved formation energies and levels by 0.02 eV on average (under 1% of the mean energy or gap), though a shallow carrier's can move by 0.2. In that functional VASP repeated 49 formation energies to 0.02 eV on average (0.7% of their mean size), and 99 levels to under 0.01 eV (0.3% of the gap). In 59 cases from across this kind, a search with three times the starts found an HSE06 state that was over 0.1 eV lower (4% of a typical gap) at 10 of 195 charges, by up to 0.85 eV, though at none in a Mo or W dichalcogenide.", "definitions": "A defect counts as named while its guests stay near their sites and no other atom leaves its own by most of a bond. Other defects of the same atoms, such as swaps, weren't searched in full. Charge transition levels are thermodynamic, between the lowest shapes and spins found at each charge, and include the weakly screened energy of charging a sheet in vacuum. Of the band gaps, only the screened hybrid's and G₀W₀'s have that energy too, so a level just beyond another method's edge (a negative depth) can be inside a free sheet's gap. The screened hybrid's depths can be a few tenths of an eV too large, as its gap is mostly wider than G₀W₀'s and lacks spin–orbit coupling. A substrate or a dielectric would narrow the gap, and make donors and acceptors shallower. A carrier spreads over the cell if its mean weight on the outer half of the atoms is over 60% of that on all. A charge that is only such a carrier isn't counted, and a method that doesn't hold a charge has no value for its levels. A defect that is positive at mid-gap acts as a donor, and one that is negative as an acceptor, while a neutral one may still be a deep trap. There two charges are given where a level lies within 0.1 eV, and a neutral defect's spread carrier counts as given up. The screening length is 2π times the in-plane polarisability. One-electron levels are Kohn–Sham eigenvalues above that method's valence band, aligned by the far atoms with no charge correction. They're among the ten bands on either side of the last filled one, less those that spread over the cell. Without spin or spin–orbit coupling each holds two electrons. HSE06's solid reservoirs have r²SCAN+rVV10's cells, which are scaled to its own minimum unless they hold layers, chains or molecules. In a limit that is rich in one of the host's elements, the monolayer sets the other's, and no further compound is considered. A method in which the monolayer is unstable against its elements has no such limits. Heights count from the bent sheet, and nearest atoms are in Å from the defect's middle, with z along the normal. Moments are Hirshfeld's. A small v is a vacancy.", "notes": ["In HSE06 neutral Mo_ad is metastable, since the same atoms are lower as another defect, which is described at the end. No barrier between them was calculated, and no other neutral value is of that form.", "Mo_ad(+1) is counted, in r²SCAN+rVV10 and the runs that start from it, with a net spin of 1 μB and another shape. There: One S lies 1.29 Å outwards and 0.90 Å sideways from a site of S, with 2 Mo at 2.13 and 2.79 Å. From it, that site's other neighbours are 2 Mo at 3.92 Å. One Mo lies 0.32 Å outwards and 0.99 Å sideways from a site of S, with 3 S at 2.13 and 2.50 (×2) Å and 4 Mo at 2.62 (×2), 3.29 and 3.39 Å.", "Mo_ad(0) has another spin within 0.05 eV in HSE06, so its spin is undecided.", "In r²SCAN+rVV10 the level to the charge +2 lies well inside the valence band, and isn't listed.", "At the charge 0 the atoms ended as another defect than HSE06's, or didn't settle, in r²SCAN+rVV10, rev-vdW-DF2 and r²SCAN+rVV10 with spin–orbit coupling, so those values are left out.", "At the charge -2, r²SCAN+rVV10 didn't hold a further electron at the defect.", "In HSE06 the charge -1 is stable over less than 0.15 eV, which is within the method's error."], "host_values": {"lattice_constants_Å": {"HSE06": [3.276], "r²SCAN+rVV10": [3.299], "rev-vdW-DF2": [3.297]}, "bonds_in_HSE06_Å": {"Mo–S": [2.42]}, "band_gap_eV": {"HSE06": 1.29, "screened hybrid": 1.76, "r²SCAN+rVV10": 0.88, "rev-vdW-DF2": 0.9, "r²SCAN+rVV10 with spin–orbit coupling": 0.88}, "valence_band_from_the_vacuum_eV": {"HSE06": -6.16, "screened hybrid": -6.36, "r²SCAN+rVV10": -5.9, "rev-vdW-DF2": -5.94, "r²SCAN+rVV10 with spin–orbit coupling": -5.9}, "static_screening_length_in_r²SCAN+rVV10_Å": 46.4, "formation_energy_eV_per_formula_unit": {"HSE06": -2.77, "r²SCAN+rVV10": -2.63, "rev-vdW-DF2": -2.54}}, "formation_energy_when_neutral_eV": {"caution": "Some of these results are doubtful; see the notes after them.", "from bcc Mo": {"HSE06": 3.92}, "Mo-rich": {"HSE06": 3.92}, "S-rich": {"HSE06": 6.69}, "notes_on_the_results": {"caution": ["The defect overlaps its images, so this value depends on the cell's size. At the charge 0 the same atoms were 1.1 eV lower as another defect, in HSE06, which isn't counted."]}}, "energy_released_as_the_free_neutral_atom_joins_the_sheet_eV": {"HSE06": 1.35}, "charge_with_the_Fermi_level_at_mid_gap": {"HSE06": "+1", "screened hybrid": "+1"}, "charges_stable_within_the_gap": {"HSE06": [1, 0, -1], "screened hybrid": [1, 0, -1]}, "charge_transition_levels": [{"transition": "(+1/0)", "caution": "Some of these results are doubtful; see the notes after them.", "from_the_vacuum_eV": {"HSE06": -5.37, "screened hybrid": -5.33}, "above_the_valence_band_eV": {"HSE06": 0.78, "screened hybrid": 1.03}, "below_the_conduction_band_eV": {"HSE06": 0.5, "screened hybrid": 0.73}, "notes_on_the_results": {"caution": ["The defect overlaps its images, so this value depends on the cell's size. At the charge +1, r²SCAN+rVV10 has another shape or spin than HSE06, and rev-vdW-DF2 starts from that. At the charge 0 the same atoms were 1.1 eV lower as another defect, in HSE06, which isn't counted."]}}, {"transition": "(0/-1)", "caution": "Some of these results are doubtful; see the notes after them.", "from_the_vacuum_eV": {"HSE06": -4.9, "screened hybrid": -4.96}, "above_the_valence_band_eV": {"HSE06": 1.25, "screened hybrid": 1.4}, "below_the_conduction_band_eV": {"HSE06": 0.03, "screened hybrid": 0.36}, "notes_on_the_results": {"caution": ["The defect overlaps its images, so this value depends on the cell's size. At the charge 0 the same atoms were 1.1 eV lower as another defect, in HSE06, which isn't counted. At the charge -1 the same atoms were 0.8 eV lower as another defect, in r²SCAN+rVV10's rough search, which isn't counted."]}}], "agreement_of_the_methods": "HSE06 and screened hybrid agree on its charge at mid-gap. From the vacuum, the 2 functionals' (+1/0) levels span 0.04 eV, or 3% of HSE06's gap. From the vacuum, the 2 functionals' (0/-1) levels span 0.06 eV, or 5% of HSE06's gap.", "states": [{"charge": 1, "method": "HSE06", "net_spin_μB": 5, "structure": "One Mo lies 1.52 Å beyond the sheet's outer plane of atoms, in line with a site of Mo along the normal, with 3 S at 2.49 Å and 1 Mo at 2.99 Å.", "largest_moments_μB": ["Mo 3.92", "S 0.12", "S 0.12", "S 0.12", "Mo 0.12", "Mo 0.12", "Mo 0.12"], "Bader_charges_e": ["Mo +0.92"], "one_electron_levels_in_the_gap_eV": {"HSE06": ["0.08: up, filled, 68% on Mo, 32% on S"], "r²SCAN+rVV10 with spin–orbit coupling": ["0.13: filled", "0.67: empty", "0.70: empty", "0.74: empty"]}, "charge_correction_eV": 0.86, "nearest_atoms": ["Mo 0.00 0.00 3.08", "S 0.00 1.98 1.58", "S -1.71 -0.99 1.58", "S 1.72 -0.99 1.58", "Mo 0.00 0.00 0.09"], "next_states_found": [{"higher_by_eV": {"HSE06": 0.25}, "net_spin_μB": 1, "structure": "One S lies 1.28 Å outwards and 0.91 Å sideways from a site of S, with 2 Mo at 2.12 and 2.75 Å. From it, that site's other neighbours are 2 Mo at 3.90 Å. One Mo lies 0.35 Å outwards and 0.98 Å sideways from a site of S, with 3 S at 2.12 and 2.49 (×2) Å and 4 Mo at 2.62 (×2), 3.28 and 3.38 Å."}]}, {"charge": 0, "method": "HSE06", "net_spin_μB": 4, "structure": "One Mo lies 1.47 Å beyond the sheet's outer plane of atoms, in line with a site of Mo along the normal, with 3 S at 2.47 Å and 1 Mo at 2.92 Å.", "largest_moments_μB": ["Mo 3.88", "Mo -0.19", "Mo 0.16", "Mo 0.16", "Mo 0.16", "S 0.12", "S 0.12"], "Bader_charges_e": ["Mo +0.88"], "one_electron_levels_in_the_gap_eV": {"HSE06": ["0.14: up, filled, 68% on Mo, 32% on S", "0.96: down, filled, 81% on Mo, 19% on S"]}, "nearest_atoms": ["Mo 0.00 0.00 3.02", "S 0.00 1.99 1.57", "S 1.73 -1.00 1.57", "S -1.73 -1.00 1.57", "Mo 0.00 0.00 0.10"], "next_states_found": [{"higher_by_eV": {"HSE06": 0.01}, "net_spin_μB": 6, "structure": "One Mo lies 1.49 Å beyond the sheet's outer plane of atoms, in line with a site of Mo along the normal, with 3 S at 2.47 Å and 1 Mo at 2.95 Å."}, {"higher_by_eV": {"HSE06": 0.02}, "net_spin_μB": 0, "structure": "One Mo lies 1.48 Å from the sheet's middle plane, in a hollow, with 3 Mo at 2.28 and 2.93 (×2) Å and 4 S at 2.32 (×2), 2.52 and 2.56 Å. Of the host's atoms, these have drawn apart: Mo–S from 2.42 to 3.52 Å (×2). The sheet bends by 0.2 Å across the cell."}]}, {"charge": -1, "method": "HSE06", "net_spin_μB": 1, "structure": "One Mo lies 1.43 Å from the sheet's middle plane, in a hollow, with 3 Mo at 2.23 and 2.93 (×2) Å and 4 S at 2.32 (×2), 2.56 and 2.62 Å. Of the host's atoms, these have drawn apart: Mo–S from 2.42 to 3.53 Å (×2). The sheet bends by 0.2 Å across the cell.", "largest_moments_μB": ["Mo 0.27", "Mo 0.23", "Mo 0.22", "Mo 0.22", "Mo -0.05", "Mo -0.05"], "Bader_charges_e": ["Mo +0.88"], "one_electron_levels_in_the_gap_eV": {"HSE06": ["0.08 (×2): up, filled, 66% on Mo, 34% on S", "0.57: up, filled, 74% on Mo, 26% on S", "0.20: down, filled, 72% on Mo, 28% on S", "0.25: down, filled, 61% on Mo, 39% on S"], "r²SCAN+rVV10 with spin–orbit coupling": ["0.07: filled", "0.11: filled", "0.20 (×2): filled", "0.55: filled"]}, "charge_correction_eV": 0.65, "nearest_atoms": ["Mo 0.00 0.00 1.41", "Mo 0.00 1.06 -0.56", "S 2.28 -0.15 1.85", "S -2.28 -0.15 1.85", "S 0.00 -2.55 1.64", "S 0.00 2.62 1.25", "Mo 1.90 -1.87 0.18", "Mo -1.90 -1.87 0.18", "S -1.86 -0.05 -1.47", "S 1.87 -0.05 -1.48"]}], "lowest_neutral_shapes_of_the_search": [{"method": "r²SCAN+rVV10, roughly, in the small cell", "above_the_lowest_eV": 0.0, "net_spin_μB": 2, "structure": "One S lies 1.19 Å outwards and 0.83 Å sideways from a site of S, with 2 Mo at 2.16 and 2.72 Å. From it, that site's other neighbours are 2 Mo at 3.92 Å. One Mo lies 0.06 Å outwards and 1.00 Å sideways from a site of S, with 4 S at 2.16, 2.48 (×2) and 3.02 Å and 4 Mo at 2.56 (×2), 3.19 and 3.28 Å."}, {"method": "r²SCAN+rVV10, roughly, in the small cell", "above_the_lowest_eV": 0.03, "net_spin_μB": 0, "structure": "One Mo lies 1.49 Å from the sheet's middle plane, in a hollow, with 3 Mo at 2.30, 2.92 and 2.95 Å and 4 S at 2.31 (×2), 2.54 and 2.57 Å. Of the host's atoms, these have drawn apart: Mo–S from 2.44 to 3.54 Å and Mo–S from 2.44 to 3.55 Å."}, {"method": "r²SCAN+rVV10, roughly, in the small cell", "above_the_lowest_eV": 0.17, "net_spin_μB": 2, "structure": "One Mo lies 0.18 Å beyond the sheet's outer plane of atoms, in a hollow, with 3 Mo at 2.28 and 3.26 (×2) Å and 3 S at 2.30 (×2) and 2.43 Å. Of the host's atoms, these have drawn apart: Mo–S from 2.44 to 3.52 Å and Mo–S from 2.44 to 3.53 Å."}, {"method": "r²SCAN+rVV10, roughly, in the small cell", "above_the_lowest_eV": 0.33, "net_spin_μB": 4, "structure": "One Mo lies 1.11 Å beyond the sheet's outer plane of atoms, in line with a site of Mo along the normal, with 3 S at 2.27 and 2.41 (×2) Å and 1 Mo at 2.74 Å. Of the host's atoms, these have drawn apart: Mo–S from 2.44 to 3.20 Å."}], "the_same_neutral_atoms_as_another_defect": {"lower_by_eV": {"HSE06": 1.13}, "method": "HSE06", "net_spin_μB": 0, "structure": "One Mo lies 1.07 Å along the normal from a site of Mo, with 7 Mo at 2.14 and 3.56 (×6) Å and 3 S at 2.31 Å. From it, that site's other neighbours are 3 S at 3.52 Å. One Mo lies 1.07 Å along the normal from a site of Mo, with 7 Mo at 2.14 and 3.56 (×6) Å and 3 S at 2.31 Å."}, "run_times": ["r²SCAN+rVV10 single point in our DFT code (48 atoms): 20 s on 4 vCPUs (AMD EPYC).", "r²SCAN+rVV10 rough relaxations of the search, up to eight in turn, in our DFT code, 29 runs (49 atoms): 83 to 3,277 s each on 4 vCPUs (AMD EPYC, Intel Xeon).", "relaxations with a learned potential, and not DFT (49 atoms): 2 s on one shared H100.", "relaxations with the learned potential PET-MAD, and not DFT (49 atoms): 105 s on 16 vCPUs (AMD EPYC).", "r²SCAN+rVV10 single point in our DFT code, 5 runs (108 to 109 atoms): 23 to 145 s each on 16 vCPUs (AMD EPYC, Intel Xeon).", "r²SCAN+rVV10 relaxation in our DFT code, 19 runs (109 atoms): 87 to 412 s each on 16 vCPUs (AMD EPYC, AMD EPYC 9755, Intel Xeon, Intel Xeon 6975P-C).", "HSE06 single point in our DFT code (108 atoms): 11 s on one H200.", "HSE06 relaxation in our DFT code, 9 runs (109 atoms): 218 to 1,949 s each on 16 vCPUs (AMD EPYC 9755, Intel Xeon, Intel Xeon 6975P-C).", "r²SCAN+rVV10 search for a lower electronic state in our DFT code, 5 runs (109 atoms): 257 to 821 s each on 16 vCPUs (AMD EPYC, Intel Xeon).", "HSE06 search for a lower electronic state in our DFT code, 5 runs (109 atoms): 35 to 96 s each on one H100.", "HSE06 relaxation in our DFT code, 3 runs (109 atoms): 18 to 33 s each on one H100.", "screened hybrid single point in our DFT code (108 atoms): 22 s on one H200.", "screened hybrid single point with a search for a lower electronic state in our DFT code, 3 runs (109 atoms): 74 to 111 s each on one H100.", "rev-vdW-DF2 single point in our DFT code (108 atoms): 31 s on 16 vCPUs (AMD EPYC).", "rev-vdW-DF2 relaxation with a search for a lower electronic state in our DFT code, 3 runs (109 atoms): 111 to 583 s each on 16 vCPUs (AMD EPYC, Intel Xeon).", "r²SCAN+rVV10 spin–orbit single point in our DFT code (108 atoms): 16 s on one H200.", "r²SCAN+rVV10 spin–orbit single point with a search for a lower electronic state in our DFT code, 3 runs (109 atoms): 27 to 38 s each on one H100."]}